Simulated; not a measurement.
{"formula": "Nb4GaGe", "space_group": "P4/mcc", "property": "Bader charges", "method": {"name": "r²SCAN, with Bader's analysis of the density", "program": "our DFT code", "known_error": "In our tests on over 100 crystals, our DFT code's and VASP's mean charges of an element differed by 0.01 e in the median, and by about 0.3 e at most, in perchlorates, where our DFT code's match a calculation with all the electrons."}, "notes": ["A Bader charge is not an oxidation state: in a salt it's usually smaller, and in an alloy it also counts how the atoms share the space.", "Our own script averages the atoms' charges, and gives any maximum of the density on a bond between two like atoms of a non-metal or metalloid to those atoms.", "Electrons between the atoms, as in an electride, count as an atom's unless the density has a maximum there."], "values": {"mean_charges_e": {"Nb": 0.6, "Ga": -1.12, "Ge": -1.26}, "mean_basin_volumes_Å3": {"Nb": 16.9, "Ga": 16.9, "Ge": 17.6}}, "structure": {"cell": {"a": 6.242, "c": 5.244}, "sites": [["Nb", "8m", 0.1585, 0.3437, 0], ["Ga", "2a", 0, 0, 0.25], ["Ge", "2c", 0.5, 0.5, 0.25]], "relaxed_in": "r²SCAN", "starting_structure": "a calculated one from the Alexandria database"}, "ground_state": {"method": "r²SCAN", "program": "our DFT code", "energy_above_hull_meV_per_atom": 59, "magnetic_order": "none"}, "run_times": {"this_property": ["Our DFT code, r²SCAN single point with Bader charges (12 atoms, 432 k-points): 41 s on 4 vCPUs (AMD EPYC)."]}}